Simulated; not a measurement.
{"material": "amorphous B₂Ba₂O₅ on 4H-SiC", "family": "amorphous insulators on GaN and silicon carbide", "design": {"channel": "4H-SiC", "host": "B", "guest": "Ba", "share": 0.5, "nitrogen": 0}, "what": "one periodic stack of amorphous B₂Ba₂O₅ and 4H-SiC(0001), with two interfaces", "formula": "Ba22B22C120H24O67Si120", "method": "Quenched from the melt with the learned potential PET-MAD, and partly relaxed in r²SCAN with the channel's inner planes held. The barriers use this stack's line-up, HSE06 edges for the channel, and dielectric-dependent PBE0 edges for the vibrating glass. The channel is two mirrored halves, whose backs are capped with hydrogen and face each other across a gap.", "check_against_measurements": {"summary": "Barriers for holes were compared with 18 photoemission values from three groups, mostly of simple oxides on GaN. A change of insulator within one group's values was 0.63 eV off, against 1.03 eV for predicting no change, but among the metal oxides alone it was hardly better than predicting no change. Barriers for electrons failed the same check (1.6 eV off, no better than no change), and oxynitrides, the interface's own dipole and the other properties are unchecked.", "properties": {"barrier for holes": {"bar": "missed, with an error in a change of 0.63 eV, where 0.5 was allowed and predicting no change gives 1.03", "least_change_taken_as_resolved": "0.65 eV"}}, "failed": {"barrier for electrons": "an error in a change of 1.63 eV, against a bar of 0.50 and 1.60 for predicting no change"}}, "known_limit": "Against 12 measured cases on GaN and SiC, ten of this method's conduction edges were within about 0.8 eV, as often high as low. MgO's was about 3 eV too low, and that of an oxide of Al and Ti 1.5 eV too high. So a change in the barrier for electrons between insulators was no better than predicting none.", "caveats": ["By our own rule, a cell is partly crystallised if its cations' strongest Bragg peak is over half a perfect crystal's. Glassy ones have 0.15 to 0.4 of it, and some lie between.", "The hybrid's gaps of these glasses can miss those of real films by about 2 eV either way. Silica's is 9.9 eV against a measured 8.9 (Afanas'ev and Stesmans, 2000), and MgO's barriers on GaN are 2.3 eV for holes and 0.1 for electrons, against a measured 1.2 and 2.8 (Supardan and colleagues, 2019)."], "quench_ps": 13.8, "partly_crystallised": false, "strongest_bragg_peak_of_the_cations": 0.176, "barriers_ev": {"electrons": -0.137, "holes": 2.952}, "r2scan_gap_at_one_k_point_ev": 2.035, "largest_force_left_ev_angstrom": 0.32, "structure_from_learned_potential": {"lattice_angstrom": [[9.228, 5.328, 0.0], [-9.228, 5.328, 0.0], [0.0, 0.0, 50.866]], "sites_fractional": [["Si", 0.0025, 0.5068, 0.5401], ["Si", 0.1629, 0.8364, 0.537], ["Si", 0.9986, 0.9981, 0.5379], ["Si", 0.1672, 0.3376, 0.5413], ["Si", 0.335, 0.6748, 0.54], ["Si", 0.3283, 0.1676, 0.5407], ["Si", 0.4987, 0.5011, 0.5293], ["Si", 0.6655, 0.837, 0.5404], ["Si", 0.4992, 0.0039, 0.5426], ["Si", 0.6727, 0.342, 0.5381], ["Si", 0.8313, 0.664, 0.5371], ["Si", 0.8385, 0.1724, 0.5425], ["C", 0.1683, 0.6714, 0.5265], ["C", 0.3334, 0.0039, 0.5273], ["C", 0.1647, 0.169, 0.527], ["C", 0.3326, 0.504, 0.5264], ["C", 0.5013, 0.8393, 0.5272], ["C", 0.4993, 0.3328, 0.5265], ["C", 0.6666, 0.6695, 0.5257], ["C", 0.8333, 0.0028, 0.5276], ["C", 0.6681, 0.1706, 0.5287], ["C", 0.8356, 0.5026, 0.5251], ["C", 0.995, 0.8317, 0.525], ["C", 0.002, 0.3381, 0.5277], ["Si", 0.1671, 0.6675, 0.4895], ["Si", 0.3338, 0.0006, 0.49], ["Si", 0.1657, 0.1668, 0.4899], ["Si", 0.3316, 0.5006, 0.4887], ["Si", 0.5002, 0.8355, 0.4902], ["Si", 0.4996, 0.3316, 0.4886], ["Si", 0.6676, 0.6685, 0.4883], ["Si", 0.8331, 0.0014, 0.4901], ["Si", 0.6674, 0.1668, 0.4906], ["Si", 0.8345, 0.5, 0.4888], ["Si", 0.9993, 0.8329, 0.4886], ["Si", 0.9997, 0.3333, 0.4904], ["C", 0.1667, 0.5, 0.477], ["C", 0.3333, 0.8333, 0.477], ["C", 0.1667, 1.0, 0.477], ["C", 0.3333, 0.3333, 0.477], ["C", 0.5, 0.6667, 0.477], ["C", 0.5, 0.1667, 0.477], ["C", 0.6667, 0.5, 0.477], ["C", 0.8333, 0.8333, 0.477], ["C", 0.6667, 1.0, 0.477], ["C", 0.8333, 0.3333, 0.477], ["C", 0.0, 0.6667, 0.477], ["C", 0.0, 0.1667, 0.477], ["Si", 0.1667, 0.5, 0.4398], ["Si", 0.3333, 0.8333, 0.4398], ["Si", 0.1667, 1.0, 0.4398], ["Si", 0.3333, 0.3333, 0.4398], ["Si", 0.5, 0.6667, 0.4398], ["Si", 0.5, 0.1667, 0.4398], ["Si", 0.6667, 0.5, 0.4398], ["Si", 0.8333, 0.8333, 0.4398], ["Si", 0.6667, 1.0, 0.4398], ["Si", 0.8333, 0.3333, 0.4398], ["Si", 0.0, 0.6667, 0.4398], ["Si", 0.0, 0.1667, 0.4398], ["C", 0.1667, 0.6667, 0.4274], ["C", 0.3333, 0.0, 0.4274], ["C", 0.1667, 0.1667, 0.4274], ["C", 0.3333, 0.5, 0.4274], ["C", 0.5, 0.8333, 0.4274], ["C", 0.5, 0.3333, 0.4274], ["C", 0.6667, 0.6667, 0.4274], ["C", 0.8333, 0.0, 0.4274], ["C", 0.6667, 0.1667, 0.4274], ["C", 0.8333, 0.5, 0.4274], ["C", 0.0, 0.8333, 0.4274], ["C", 0.0, 0.3333, 0.4274], ["Si", 0.1667, 0.6667, 0.3902], ["Si", 0.3333, 0.0, 0.3902], ["Si", 0.1667, 0.1667, 0.3902], ["Si", 0.3333, 0.5, 0.3902], ["Si", 0.5, 0.8333, 0.3902], ["Si", 0.5, 0.3333, 0.3902], ["Si", 0.6667, 0.6667, 0.3902], ["Si", 0.8333, 0.0, 0.3902], ["Si", 0.6667, 0.1667, 0.3902], ["Si", 0.8333, 0.5, 0.3902], ["Si", 0.0, 0.8333, 0.3902], ["Si", 0.0, 0.3333, 0.3902], ["C", 1.0, 0.5, 0.378], ["C", 0.1667, 0.8333, 0.378], ["C", 0.0, 0.0, 0.378], ["C", 0.1667, 0.3333, 0.378], ["C", 0.3333, 0.6667, 0.378], ["C", 0.3333, 0.1667, 0.378], ["C", 0.5, 0.5, 0.378], ["C", 0.6667, 0.8333, 0.378], ["C", 0.5, 1.0, 0.378], ["C", 0.6667, 0.3333, 0.378], ["C", 0.8333, 0.6667, 0.378], ["C", 0.8333, 0.1667, 0.378], ["Si", 1.0, 0.5, 0.3408], ["Si", 0.1667, 0.8333, 0.3408], ["Si", 0.0, 0.0, 0.3408], ["Si", 0.1667, 0.3333, 0.3408], ["Si", 0.3333, 0.6667, 0.3408], ["Si", 0.3333, 0.1667, 0.3408], ["Si", 0.5, 0.5, 0.3408], ["Si", 0.6667, 0.8333, 0.3408], ["Si", 0.5, 1.0, 0.3408], ["Si", 0.6667, 0.3333, 0.3408], ["Si", 0.8333, 0.6667, 0.3408], ["Si", 0.8333, 0.1667, 0.3408], ["C", 0.1667, 0.6667, 0.3284], ["C", 0.3333, 0.0, 0.3284], ["C", 0.1667, 0.1667, 0.3284], ["C", 0.3333, 0.5, 0.3284], ["C", 0.5, 0.8333, 0.3284], ["C", 0.5, 0.3333, 0.3284], ["C", 0.6667, 0.6667, 0.3284], ["C", 0.8333, 0.0, 0.3284], ["C", 0.6667, 0.1667, 0.3284], ["C", 0.8333, 0.5, 0.3284], ["C", 0.0, 0.8333, 0.3284], ["C", 0.0, 0.3333, 0.3284], ["H", 0.1667, 0.6667, 0.3073], ["H", 0.3333, 0.0, 0.3073], ["H", 0.1667, 0.1667, 0.3073], ["H", 0.3333, 0.5, 0.3073], ["H", 0.5, 0.8333, 0.3073], ["H", 0.5, 0.3333, 0.3073], ["H", 0.6667, 0.6667, 0.3073], ["H", 0.8333, 0.0, 0.3073], ["H", 0.6667, 0.1667, 0.3073], ["H", 0.8333, 0.5, 0.3073], ["H", 0.0, 0.8333, 0.3073], ["H", 0.0, 0.3333, 0.3073], ["Si", 0.0043, 0.5015, 0.998], ["Si", 0.1655, 0.8351, 0.9973], ["Si", 0.9973, 0.0032, 0.999], ["Si", 0.1589, 0.3278, 0.9996], ["Si", 0.3368, 0.6735, 0.9998], ["Si", 0.3344, 0.1663, 0.001], ["Si", 0.4982, 0.4978, 0.0005], ["Si", 0.6623, 0.8333, 0.0022], ["Si", 0.5003, 0.9959, 0.0012], ["Si", 0.6658, 0.3355, 0.0011], ["Si", 0.8322, 0.6705, 0.9969], ["Si", 0.8363, 0.1679, 0.0005], ["C", 0.1681, 0.6697, 0.0114], ["C", 0.3338, 0.0001, 0.0119], ["C", 0.167, 0.166, 0.0121], ["C", 0.3299, 0.499, 0.0105], ["C", 0.4985, 0.8329, 0.0148], ["C", 0.4991, 0.3335, 0.0139], ["C", 0.6643, 0.6651, 0.0119], ["C", 0.8318, 0.9996, 0.0131], ["C", 0.6674, 0.1679, 0.0115], ["C", 0.8347, 0.5028, 0.0108], ["C", 0.9988, 0.8358, 0.0107], ["C", 0.9998, 0.3347, 0.0131], ["Si", 0.1668, 0.6674, 0.0487], ["Si", 0.3328, 0.9994, 0.0492], ["Si", 0.1664, 0.1662, 0.0493], ["Si", 0.3323, 0.4998, 0.0489], ["Si", 0.4992, 0.833, 0.0506], ["Si", 0.4999, 0.3335, 0.0502], ["Si", 0.6667, 0.6661, 0.0492], ["Si", 0.8335, 0.9999, 0.0497], ["Si", 0.6672, 0.1671, 0.0493], ["Si", 0.8342, 0.5012, 0.0486], ["Si", 0.9996, 0.8336, 0.0484], ["Si", 0.0002, 0.334, 0.0495], ["C", 0.1667, 0.5, 0.0618], ["C", 0.3333, 0.8333, 0.0618], ["C", 0.1667, 1.0, 0.0618], ["C", 0.3333, 0.3333, 0.0618], ["C", 0.5, 0.6667, 0.0618], ["C", 0.5, 0.1667, 0.0618], ["C", 0.6667, 0.5, 0.0618], ["C", 0.8333, 0.8333, 0.0618], ["C", 0.6667, 1.0, 0.0618], ["C", 0.8333, 0.3333, 0.0618], ["C", 0.0, 0.6667, 0.0618], ["C", 0.0, 0.1667, 0.0618], ["Si", 0.1667, 0.5, 0.099], ["Si", 0.3333, 0.8333, 0.099], ["Si", 0.1667, 1.0, 0.099], ["Si", 0.3333, 0.3333, 0.099], ["Si", 0.5, 0.6667, 0.099], ["Si", 0.5, 0.1667, 0.099], ["Si", 0.6667, 0.5, 0.099], ["Si", 0.8333, 0.8333, 0.099], ["Si", 0.6667, 1.0, 0.099], ["Si", 0.8333, 0.3333, 0.099], ["Si", 0.0, 0.6667, 0.099], ["Si", 0.0, 0.1667, 0.099], ["C", 0.1667, 0.6667, 0.1114], ["C", 0.3333, 0.0, 0.1114], ["C", 0.1667, 0.1667, 0.1114], ["C", 0.3333, 0.5, 0.1114], ["C", 0.5, 0.8333, 0.1114], ["C", 0.5, 0.3333, 0.1114], ["C", 0.6667, 0.6667, 0.1114], ["C", 0.8333, 0.0, 0.1114], ["C", 0.6667, 0.1667, 0.1114], ["C", 0.8333, 0.5, 0.1114], ["C", 0.0, 0.8333, 0.1114], ["C", 0.0, 0.3333, 0.1114], ["Si", 0.1667, 0.6667, 0.1485], ["Si", 0.3333, 0.0, 0.1485], ["Si", 0.1667, 0.1667, 0.1485], ["Si", 0.3333, 0.5, 0.1485], ["Si", 0.5, 0.8333, 0.1485], ["Si", 0.5, 0.3333, 0.1485], ["Si", 0.6667, 0.6667, 0.1485], ["Si", 0.8333, 0.0, 0.1485], ["Si", 0.6667, 0.1667, 0.1485], ["Si", 0.8333, 0.5, 0.1485], ["Si", 0.0, 0.8333, 0.1485], ["Si", 0.0, 0.3333, 0.1485], ["C", 1.0, 0.5, 0.1608], ["C", 0.1667, 0.8333, 0.1608], ["C", 0.0, 0.0, 0.1608], ["C", 0.1667, 0.3333, 0.1608], ["C", 0.3333, 0.6667, 0.1608], ["C", 0.3333, 0.1667, 0.1608], ["C", 0.5, 0.5, 0.1608], ["C", 0.6667, 0.8333, 0.1608], ["C", 0.5, 1.0, 0.1608], ["C", 0.6667, 0.3333, 0.1608], ["C", 0.8333, 0.6667, 0.1608], ["C", 0.8333, 0.1667, 0.1608], ["Si", 1.0, 0.5, 0.198], ["Si", 0.1667, 0.8333, 0.198], ["Si", 0.0, 0.0, 0.198], ["Si", 0.1667, 0.3333, 0.198], ["Si", 0.3333, 0.6667, 0.198], ["Si", 0.3333, 0.1667, 0.198], ["Si", 0.5, 0.5, 0.198], ["Si", 0.6667, 0.8333, 0.198], ["Si", 0.5, 1.0, 0.198], ["Si", 0.6667, 0.3333, 0.198], ["Si", 0.8333, 0.6667, 0.198], ["Si", 0.8333, 0.1667, 0.198], ["C", 0.1667, 0.6667, 0.2104], ["C", 0.3333, 0.0, 0.2104], ["C", 0.1667, 0.1667, 0.2104], ["C", 0.3333, 0.5, 0.2104], ["C", 0.5, 0.8333, 0.2104], ["C", 0.5, 0.3333, 0.2104], ["C", 0.6667, 0.6667, 0.2104], ["C", 0.8333, 0.0, 0.2104], ["C", 0.6667, 0.1667, 0.2104], ["C", 0.8333, 0.5, 0.2104], ["C", 0.0, 0.8333, 0.2104], ["C", 0.0, 0.3333, 0.2104], ["H", 0.1667, 0.6667, 0.2314], ["H", 0.3333, 0.0, 0.2314], ["H", 0.1667, 0.1667, 0.2314], ["H", 0.3333, 0.5, 0.2314], ["H", 0.5, 0.8333, 0.2314], ["H", 0.5, 0.3333, 0.2314], ["H", 0.6667, 0.6667, 0.2314], ["H", 0.8333, 0.0, 0.2314], ["H", 0.6667, 0.1667, 0.2314], ["H", 0.8333, 0.5, 0.2314], ["H", 0.0, 0.8333, 0.2314], ["H", 0.0, 0.3333, 0.2314], ["Ba", 0.5719, 0.8716, 0.8541], ["B", 0.9044, 0.2287, 0.9151], ["O", 0.6813, 0.3798, 0.5702], ["O", 0.3392, 0.7402, 0.9017], ["O", 0.49, 0.4563, 0.9679], ["O", 0.5516, 0.7059, 0.6308], ["O", 0.6472, 0.1478, 0.7101], ["O", 0.3352, 0.6711, 0.5713], ["Ba", 0.3723, 0.529, 0.6622], ["Ba", 0.2453, 0.0739, 0.6768], ["O", 0.3217, 0.8389, 0.823], ["B", 0.5938, 0.5417, 0.7038], ["O", 0.9594, 0.59, 0.6562], ["Ba", 0.5018, 0.2297, 0.6099], ["O", 0.8591, 0.1686, 0.9689], ["O", 0.3267, 0.2822, 0.6419], ["B", 0.2955, 0.9396, 0.8281], ["O", 0.9702, 0.3707, 0.9107], ["O", 0.1279, 0.4703, 0.706], ["Ba", 0.8562, 0.8268, 0.7239], ["O", 0.9901, 0.0347, 0.9673], ["Ba", 0.2218, 0.4858, 0.9291], ["B", 0.1497, 0.5937, 0.7129], ["Ba", 0.7987, 0.8664, 0.9297], ["O", 0.3708, 0.1955, 0.9681], ["O", 0.7334, 0.5132, 0.6093], ["O", 0.5056, 0.9679, 0.9696], ["B", 0.7323, 0.0867, 0.7059], ["O", 0.1395, 0.8439, 0.569], ["O", 0.5704, 0.4618, 0.8336], ["B", 0.3147, 0.3336, 0.7679], ["O", 0.8232, 0.6772, 0.9655], ["O", 0.5534, 0.6185, 0.7232], ["O", 0.1738, 0.8492, 0.9661], ["O", 0.9129, 0.0532, 0.6484], ["O", 0.5304, 0.8552, 0.9323], ["O", 0.3178, 0.2033, 0.7699], ["O", 0.0056, 0.9733, 0.5701], ["Ba", 0.4753, 0.2612, 0.8687], ["Ba", 0.2771, 0.8014, 0.6063], ["B", 0.0703, 0.9041, 0.5831], ["O", 0.8363, 0.5697, 0.7457], ["O", 0.4806, 0.6338, 0.8226], ["Ba", 0.9375, 0.3984, 0.6123], ["O", 0.1556, 0.3491, 0.8355], ["B", 0.7294, 0.1018, 0.7784], ["O", 0.0838, 0.032, 0.7531], ["O", 0.3287, 0.1782, 0.572], ["O", 0.0008, 0.0562, 0.6922], ["O", 0.7685, 0.1324, 0.904], ["B", 0.2284, 0.088, 0.7502], ["Ba", 0.0087, 0.2314, 0.7344], ["O", 0.848, 0.1732, 0.5741], ["Ba", 0.4473, 0.8994, 0.7343], ["B", 0.109, 0.6728, 0.6541], ["O", 0.6073, 0.0908, 0.7747], ["B", 0.2107, 0.3503, 0.8576], ["O", 0.1965, 0.3391, 0.7744], ["Ba", 0.1202, 0.175, 0.6085], ["O", 0.5632, 0.078, 0.8769], ["O", 0.1816, 0.6035, 0.6438], ["B", 0.9241, 0.536, 0.7555], ["O", 0.8097, 0.6444, 0.5693], ["O", 0.0757, 0.905, 0.6092], ["B", 0.9867, 0.1685, 0.9583], ["O", 0.8345, 0.1434, 0.6851], ["Ba", 0.6882, 0.9866, 0.6109], ["O", 0.4943, 0.0052, 0.5744], ["Ba", 0.3445, 0.9599, 0.9305], ["O", 0.6912, 0.2122, 0.6336], ["O", 0.6298, 0.3349, 0.9684], ["O", 0.373, 0.7025, 0.9678], ["Ba", 0.8463, 0.4988, 0.9332], ["O", 0.1775, 0.7174, 0.7203], ["B", 0.511, 0.8373, 0.9601], ["O", 0.2706, 0.0412, 0.8333], ["O", 0.5673, 0.746, 0.8951], ["O", 0.1814, 0.8209, 0.6581], ["O", 0.4099, 0.6567, 0.7553], ["O", 0.4414, 0.4481, 0.7577], ["Ba", 0.7446, 0.3587, 0.6739], ["O", 0.6624, 0.8184, 0.5715], ["B", 0.9179, 0.0809, 0.6743], ["Ba", 0.8393, 0.7454, 0.641], ["O", 0.3064, 0.0625, 0.7324], ["O", 0.8525, 0.1149, 0.7819], ["O", 0.7022, 0.6322, 0.6876], ["O", 0.9192, 0.8281, 0.8843], ["O", 0.731, 0.9867, 0.7227], ["B", 0.7517, 0.5157, 0.5833], ["O", 0.5226, 0.3958, 0.7028], ["O", 0.1874, 0.3549, 0.5724], ["O", 0.9965, 0.5251, 0.5711], ["O", 0.0148, 0.5001, 0.9667], ["O", 0.6362, 0.2666, 0.9077], ["B", 0.5272, 0.5483, 0.8278], ["O", 0.1273, 0.2971, 0.9678], ["O", 0.8685, 0.9226, 0.8425], ["O", 0.9736, 0.1655, 0.9295], ["O", 0.2709, 0.3461, 0.8786], ["B", 0.4746, 0.7739, 0.9088], ["Ba", 0.4853, 0.5708, 0.5913], ["B", 0.4644, 0.5784, 0.7455], ["O", 0.0001, 0.489, 0.7659], ["B", 0.6577, 0.1628, 0.8963], ["O", 0.6363, 0.832, 0.9705], ["Ba", 0.0698, 0.099, 0.8055], ["B", 0.4966, 0.3298, 0.9667], ["Ba", 0.2369, 0.5733, 0.7969], ["Ba", 0.572, 0.2944, 0.745], ["B", 0.8958, 0.874, 0.8633]]}, "structure_after_r2scan": {"lattice_angstrom": [[9.228, 5.328, 0.0], [-9.228, 5.328, 0.0], [0.0, 0.0, 50.866]], "sites_fractional": [["Si", 0.9917, 0.5029, 0.5391], ["Si", 0.1626, 0.8347, 0.5369], ["Si", 0.9989, 0.9964, 0.5383], ["Si", 0.1635, 0.3348, 0.5415], ["Si", 0.3339, 0.6697, 0.5406], ["Si", 0.3303, 0.1681, 0.5407], ["Si", 0.497, 0.4988, 0.5295], ["Si", 0.6644, 0.8357, 0.5398], ["Si", 0.4988, 0.0017, 0.542], ["Si", 0.6698, 0.3399, 0.5371], ["Si", 0.8307, 0.6642, 0.537], ["Si", 0.8348, 0.1693, 0.5423], ["C", 0.165, 0.667, 0.5275], ["C", 0.3327, 0.0023, 0.5274], ["C", 0.1643, 0.1679, 0.5276], ["C", 0.3299, 0.5003, 0.5267], ["C", 0.4988, 0.8361, 0.5273], ["C", 0.4975, 0.3312, 0.5258], ["C", 0.6651, 0.6683, 0.5258], ["C", 0.8334, 0.0015, 0.5278], ["C", 0.6664, 0.1684, 0.5282], ["C", 0.8317, 0.502, 0.524], ["C", 0.9955, 0.8314, 0.525], ["C", 0.9987, 0.3368, 0.5281], ["Si", 0.1667, 0.6667, 0.4898], ["Si", 0.3336, 0.0005, 0.49], ["Si", 0.1656, 0.1665, 0.4901], ["Si", 0.3315, 0.5, 0.4888], ["Si", 0.4997, 0.8347, 0.4902], ["Si", 0.4991, 0.3314, 0.4883], ["Si", 0.6672, 0.668, 0.4883], ["Si", 0.8333, 0.0011, 0.4901], ["Si", 0.6671, 0.1664, 0.4904], ["Si", 0.8338, 0.5001, 0.4882], ["Si", 0.9992, 0.8328, 0.4886], ["Si", 0.9992, 0.3333, 0.4904], ["C", 0.1667, 0.5, 0.477], ["C", 0.3333, 0.8333, 0.477], ["C", 0.1667, 1.0, 0.477], ["C", 0.3333, 0.3333, 0.477], ["C", 0.5, 0.6667, 0.477], ["C", 0.5, 0.1667, 0.477], ["C", 0.6667, 0.5, 0.477], ["C", 0.8333, 0.8333, 0.477], ["C", 0.6667, 1.0, 0.477], ["C", 0.8333, 0.3333, 0.477], ["C", 0.0, 0.6667, 0.477], ["C", 0.0, 0.1667, 0.477], ["Si", 0.1667, 0.5, 0.4398], ["Si", 0.3333, 0.8333, 0.4398], ["Si", 0.1667, 1.0, 0.4398], ["Si", 0.3333, 0.3333, 0.4398], ["Si", 0.5, 0.6667, 0.4398], ["Si", 0.5, 0.1667, 0.4398], ["Si", 0.6667, 0.5, 0.4398], ["Si", 0.8333, 0.8333, 0.4398], ["Si", 0.6667, 1.0, 0.4398], ["Si", 0.8333, 0.3333, 0.4398], ["Si", 0.0, 0.6667, 0.4398], ["Si", 0.0, 0.1667, 0.4398], ["C", 0.1667, 0.6667, 0.4274], ["C", 0.3333, 0.0, 0.4274], ["C", 0.1667, 0.1667, 0.4274], ["C", 0.3333, 0.5, 0.4274], ["C", 0.5, 0.8333, 0.4274], ["C", 0.5, 0.3333, 0.4274], ["C", 0.6667, 0.6667, 0.4274], ["C", 0.8333, 0.0, 0.4274], ["C", 0.6667, 0.1667, 0.4274], ["C", 0.8333, 0.5, 0.4274], ["C", 0.0, 0.8333, 0.4274], ["C", 0.0, 0.3333, 0.4274], ["Si", 0.1667, 0.6667, 0.3902], ["Si", 0.3333, 0.0, 0.3902], ["Si", 0.1667, 0.1667, 0.3902], ["Si", 0.3333, 0.5, 0.3902], ["Si", 0.5, 0.8333, 0.3902], ["Si", 0.5, 0.3333, 0.3902], ["Si", 0.6667, 0.6667, 0.3902], ["Si", 0.8333, 0.0, 0.3902], ["Si", 0.6667, 0.1667, 0.3902], ["Si", 0.8333, 0.5, 0.3902], ["Si", 0.0, 0.8333, 0.3902], ["Si", 0.0, 0.3333, 0.3902], ["C", 1.0, 0.5, 0.378], ["C", 0.1667, 0.8333, 0.378], ["C", 0.0, 0.0, 0.378], ["C", 0.1667, 0.3333, 0.378], ["C", 0.3333, 0.6667, 0.378], ["C", 0.3333, 0.1667, 0.378], ["C", 0.5, 0.5, 0.378], ["C", 0.6667, 0.8333, 0.378], ["C", 0.5, 1.0, 0.378], ["C", 0.6667, 0.3333, 0.378], ["C", 0.8333, 0.6667, 0.378], ["C", 0.8333, 0.1667, 0.378], ["Si", 1.0, 0.5, 0.3408], ["Si", 0.1667, 0.8333, 0.3408], ["Si", 0.0, 0.0, 0.3408], ["Si", 0.1667, 0.3333, 0.3408], ["Si", 0.3333, 0.6667, 0.3408], ["Si", 0.3333, 0.1667, 0.3408], ["Si", 0.5, 0.5, 0.3408], ["Si", 0.6667, 0.8333, 0.3408], ["Si", 0.5, 1.0, 0.3408], ["Si", 0.6667, 0.3333, 0.3408], ["Si", 0.8333, 0.6667, 0.3408], ["Si", 0.8333, 0.1667, 0.3408], ["C", 0.1667, 0.6667, 0.3284], ["C", 0.3333, 0.0, 0.3284], ["C", 0.1667, 0.1667, 0.3284], ["C", 0.3333, 0.5, 0.3284], ["C", 0.5, 0.8333, 0.3284], ["C", 0.5, 0.3333, 0.3284], ["C", 0.6667, 0.6667, 0.3284], ["C", 0.8333, 0.0, 0.3284], ["C", 0.6667, 0.1667, 0.3284], ["C", 0.8333, 0.5, 0.3284], ["C", 0.0, 0.8333, 0.3284], ["C", 0.0, 0.3333, 0.3284], ["H", 0.1667, 0.6667, 0.3073], ["H", 0.3333, 0.0, 0.3073], ["H", 0.1667, 0.1667, 0.3073], ["H", 0.3333, 0.5, 0.3073], ["H", 0.5, 0.8333, 0.3073], ["H", 0.5, 0.3333, 0.3073], ["H", 0.6667, 0.6667, 0.3073], ["H", 0.8333, 0.0, 0.3073], ["H", 0.6667, 0.1667, 0.3073], ["H", 0.8333, 0.5, 0.3073], ["H", 0.0, 0.8333, 0.3073], ["H", 0.0, 0.3333, 0.3073], ["Si", 0.0045, 0.5008, 0.9981], ["Si", 0.1665, 0.8346, 0.9973], ["Si", 0.9986, 0.0023, 0.9996], ["Si", 0.1606, 0.328, 0.0002], ["Si", 0.3369, 0.6725, 0.0006], ["Si", 0.3331, 0.1651, 0.0014], ["Si", 0.4987, 0.4986, 0.0006], ["Si", 0.6627, 0.833, 0.0019], ["Si", 0.5007, 0.9956, 0.0013], ["Si", 0.6658, 0.3341, 0.0012], ["Si", 0.8327, 0.6694, 0.9968], ["Si", 0.8377, 0.1673, 0.0001], ["C", 0.1677, 0.6689, 0.0114], ["C", 0.3342, 0.9996, 0.0119], ["C", 0.1673, 0.1656, 0.0125], ["C", 0.3307, 0.4988, 0.0108], ["C", 0.4996, 0.8329, 0.0148], ["C", 0.4993, 0.3332, 0.0138], ["C", 0.6654, 0.6655, 0.0116], ["C", 0.8319, 0.9987, 0.0129], ["C", 0.6683, 0.1672, 0.0112], ["C", 0.8348, 0.5017, 0.0105], ["C", 0.9994, 0.8346, 0.0106], ["C", 0.0001, 0.3343, 0.0129], ["Si", 0.1666, 0.6672, 0.0488], ["Si", 0.3329, 0.9993, 0.0493], ["Si", 0.1665, 0.166, 0.0496], ["Si", 0.3324, 0.4997, 0.0491], ["Si", 0.4995, 0.8331, 0.0506], ["Si", 0.4999, 0.3334, 0.0503], ["Si", 0.6668, 0.6662, 0.0492], ["Si", 0.8332, 0.9996, 0.0496], ["Si", 0.6675, 0.1669, 0.0493], ["Si", 0.8341, 0.5008, 0.0486], ["Si", 0.9996, 0.8333, 0.0484], ["Si", 0.0, 0.3338, 0.0495], ["C", 0.1667, 0.5, 0.0618], ["C", 0.3333, 0.8333, 0.0618], ["C", 0.1667, 1.0, 0.0618], ["C", 0.3333, 0.3333, 0.0618], ["C", 0.5, 0.6667, 0.0618], ["C", 0.5, 0.1667, 0.0618], ["C", 0.6667, 0.5, 0.0618], ["C", 0.8333, 0.8333, 0.0618], ["C", 0.6667, 1.0, 0.0618], ["C", 0.8333, 0.3333, 0.0618], ["C", 0.0, 0.6667, 0.0618], ["C", 0.0, 0.1667, 0.0618], ["Si", 0.1667, 0.5, 0.099], ["Si", 0.3333, 0.8333, 0.099], ["Si", 0.1667, 1.0, 0.099], ["Si", 0.3333, 0.3333, 0.099], ["Si", 0.5, 0.6667, 0.099], ["Si", 0.5, 0.1667, 0.099], ["Si", 0.6667, 0.5, 0.099], ["Si", 0.8333, 0.8333, 0.099], ["Si", 0.6667, 1.0, 0.099], ["Si", 0.8333, 0.3333, 0.099], ["Si", 0.0, 0.6667, 0.099], ["Si", 0.0, 0.1667, 0.099], ["C", 0.1667, 0.6667, 0.1114], ["C", 0.3333, 0.0, 0.1114], ["C", 0.1667, 0.1667, 0.1114], ["C", 0.3333, 0.5, 0.1114], ["C", 0.5, 0.8333, 0.1114], ["C", 0.5, 0.3333, 0.1114], ["C", 0.6667, 0.6667, 0.1114], ["C", 0.8333, 0.0, 0.1114], ["C", 0.6667, 0.1667, 0.1114], ["C", 0.8333, 0.5, 0.1114], ["C", 0.0, 0.8333, 0.1114], ["C", 0.0, 0.3333, 0.1114], ["Si", 0.1667, 0.6667, 0.1485], ["Si", 0.3333, 0.0, 0.1485], ["Si", 0.1667, 0.1667, 0.1485], ["Si", 0.3333, 0.5, 0.1485], ["Si", 0.5, 0.8333, 0.1485], ["Si", 0.5, 0.3333, 0.1485], ["Si", 0.6667, 0.6667, 0.1485], ["Si", 0.8333, 0.0, 0.1485], ["Si", 0.6667, 0.1667, 0.1485], ["Si", 0.8333, 0.5, 0.1485], ["Si", 0.0, 0.8333, 0.1485], ["Si", 0.0, 0.3333, 0.1485], ["C", 1.0, 0.5, 0.1608], ["C", 0.1667, 0.8333, 0.1608], ["C", 0.0, 0.0, 0.1608], ["C", 0.1667, 0.3333, 0.1608], ["C", 0.3333, 0.6667, 0.1608], ["C", 0.3333, 0.1667, 0.1608], ["C", 0.5, 0.5, 0.1608], ["C", 0.6667, 0.8333, 0.1608], ["C", 0.5, 1.0, 0.1608], ["C", 0.6667, 0.3333, 0.1608], ["C", 0.8333, 0.6667, 0.1608], ["C", 0.8333, 0.1667, 0.1608], ["Si", 1.0, 0.5, 0.198], ["Si", 0.1667, 0.8333, 0.198], ["Si", 0.0, 0.0, 0.198], ["Si", 0.1667, 0.3333, 0.198], ["Si", 0.3333, 0.6667, 0.198], ["Si", 0.3333, 0.1667, 0.198], ["Si", 0.5, 0.5, 0.198], ["Si", 0.6667, 0.8333, 0.198], ["Si", 0.5, 1.0, 0.198], ["Si", 0.6667, 0.3333, 0.198], ["Si", 0.8333, 0.6667, 0.198], ["Si", 0.8333, 0.1667, 0.198], ["C", 0.1667, 0.6667, 0.2104], ["C", 0.3333, 0.0, 0.2104], ["C", 0.1667, 0.1667, 0.2104], ["C", 0.3333, 0.5, 0.2104], ["C", 0.5, 0.8333, 0.2104], ["C", 0.5, 0.3333, 0.2104], ["C", 0.6667, 0.6667, 0.2104], ["C", 0.8333, 0.0, 0.2104], ["C", 0.6667, 0.1667, 0.2104], ["C", 0.8333, 0.5, 0.2104], ["C", 0.0, 0.8333, 0.2104], ["C", 0.0, 0.3333, 0.2104], ["H", 0.1667, 0.6667, 0.2314], ["H", 0.3333, 0.0, 0.2314], ["H", 0.1667, 0.1667, 0.2314], ["H", 0.3333, 0.5, 0.2314], ["H", 0.5, 0.8333, 0.2314], ["H", 0.5, 0.3333, 0.2314], ["H", 0.6667, 0.6667, 0.2314], ["H", 0.8333, 0.0, 0.2314], ["H", 0.6667, 0.1667, 0.2314], ["H", 0.8333, 0.5, 0.2314], ["H", 0.0, 0.8333, 0.2314], ["H", 0.0, 0.3333, 0.2314], ["Ba", 0.5583, 0.8241, 0.854], ["B", 0.9141, 0.2219, 0.915], ["O", 0.6851, 0.3824, 0.5685], ["O", 0.3659, 0.7581, 0.8945], ["O", 0.4889, 0.4559, 0.968], ["O", 0.6021, 0.6863, 0.6308], ["O", 0.6669, 0.1069, 0.7115], ["O", 0.3358, 0.6603, 0.5721], ["Ba", 0.4105, 0.5171, 0.6609], ["Ba", 0.2787, 0.0676, 0.6756], ["O", 0.3137, 0.7859, 0.8198], ["B", 0.5986, 0.4801, 0.7037], ["O", 0.9957, 0.5605, 0.6585], ["Ba", 0.5464, 0.2288, 0.6072], ["O", 0.8645, 0.1681, 0.9683], ["O", 0.3637, 0.2713, 0.6415], ["B", 0.2941, 0.8899, 0.8254], ["O", 0.9686, 0.3634, 0.9108], ["O", 0.1588, 0.4179, 0.7047], ["Ba", 0.8682, 0.7745, 0.7214], ["O", 0.9965, 0.0351, 0.9677], ["Ba", 0.2162, 0.4974, 0.933], ["B", 0.1653, 0.5332, 0.7127], ["Ba", 0.806, 0.8638, 0.9313], ["O", 0.368, 0.1947, 0.9683], ["O", 0.802, 0.5045, 0.6077], ["O", 0.5048, 0.9667, 0.9695], ["B", 0.7456, 0.0409, 0.7056], ["O", 0.1397, 0.8352, 0.5691], ["O", 0.5816, 0.4211, 0.8222], ["B", 0.3224, 0.2813, 0.768], ["O", 0.8241, 0.6729, 0.9652], ["O", 0.5592, 0.561, 0.7222], ["O", 0.1768, 0.8484, 0.966], ["O", 0.9474, 0.0374, 0.6487], ["O", 0.5139, 0.8484, 0.9321], ["O", 0.326, 0.1521, 0.7704], ["O", 0.0095, 0.97, 0.5707], ["Ba", 0.5043, 0.2298, 0.8608], ["Ba", 0.2963, 0.8087, 0.6055], ["B", 0.0694, 0.894, 0.5831], ["O", 0.8438, 0.5165, 0.744], ["O", 0.4923, 0.5985, 0.818], ["Ba", 0.9724, 0.3882, 0.611], ["O", 0.168, 0.3096, 0.8319], ["B", 0.7265, 0.0323, 0.7769], ["O", 0.0926, 0.9758, 0.7538], ["O", 0.3417, 0.1846, 0.5723], ["O", 0.0187, 0.0177, 0.6929], ["O", 0.7848, 0.1166, 0.9034], ["B", 0.2373, 0.0321, 0.7513], ["Ba", 0.0196, 0.1801, 0.7342], ["O", 0.8427, 0.1705, 0.574], ["Ba", 0.4523, 0.8446, 0.7311], ["B", 0.1419, 0.6565, 0.6545], ["O", 0.604, 0.0205, 0.7736], ["B", 0.2331, 0.3114, 0.8529], ["O", 0.2043, 0.2875, 0.7741], ["Ba", 0.1564, 0.174, 0.6084], ["O", 0.6221, 0.0773, 0.8678], ["O", 0.2265, 0.6031, 0.6433], ["B", 0.9279, 0.475, 0.7526], ["O", 0.8208, 0.6456, 0.5693], ["O", 0.0791, 0.8951, 0.6093], ["B", 0.9948, 0.1689, 0.9587], ["O", 0.8535, 0.1061, 0.686], ["Ba", 0.7259, 0.9771, 0.6115], ["O", 0.496, 0.002, 0.5739], ["Ba", 0.3506, 0.9759, 0.9322], ["O", 0.7245, 0.1964, 0.6341], ["O", 0.6259, 0.3307, 0.9683], ["O", 0.3724, 0.7004, 0.9686], ["Ba", 0.8342, 0.4813, 0.9337], ["O", 0.177, 0.6487, 0.7216], ["B", 0.5078, 0.8349, 0.9602], ["O", 0.2764, 0.9957, 0.8308], ["O", 0.5806, 0.7393, 0.898], ["O", 0.1995, 0.8054, 0.6579], ["O", 0.4161, 0.6029, 0.7535], ["O", 0.4483, 0.395, 0.7573], ["Ba", 0.7735, 0.3289, 0.6748], ["O", 0.6637, 0.8175, 0.571], ["B", 0.9419, 0.0501, 0.6747], ["Ba", 0.8685, 0.7143, 0.6407], ["O", 0.3176, 0.0055, 0.7343], ["O", 0.8511, 0.0483, 0.7799], ["O", 0.7074, 0.5677, 0.6873], ["O", 0.9172, 0.7886, 0.8871], ["O", 0.7331, 0.9268, 0.7198], ["B", 0.8163, 0.5152, 0.5803], ["O", 0.5256, 0.334, 0.7036], ["O", 0.1735, 0.3469, 0.5731], ["O", 0.954, 0.514, 0.5706], ["O", 0.0152, 0.4997, 0.9665], ["O", 0.6303, 0.2263, 0.9033], ["B", 0.5393, 0.511, 0.8198], ["O", 0.133, 0.2986, 0.9682], ["O", 0.8756, 0.8769, 0.8437], ["O", 0.9889, 0.1671, 0.9298], ["O", 0.3028, 0.3063, 0.8722], ["B", 0.4839, 0.7758, 0.9078], ["Ba", 0.5242, 0.5693, 0.5894], ["B", 0.4702, 0.523, 0.7444], ["O", 0.9954, 0.4161, 0.7621], ["B", 0.6793, 0.1426, 0.8917], ["O", 0.6354, 0.8317, 0.9699], ["Ba", 0.0704, 0.048, 0.8059], ["B", 0.4937, 0.3289, 0.9673], ["Ba", 0.2391, 0.5259, 0.7942], ["Ba", 0.5812, 0.2391, 0.746], ["B", 0.8975, 0.8322, 0.8655]]}, "definitions": "The barrier for holes is the channel's valence edge less the insulator's, and that for electrons is the insulator's conduction edge less the channel's. By our own rule, the glass's valence edge passes over one filled level for every 20 anions, which in oxides usually puts it 0.2 to 0.7 eV under the highest, and with nitrogen can put it further. Its conduction edge passes over up to as many empty levels that are spread over fewer than ten atoms.", "run_times": ["r²SCAN and HSE06 on the channel's crystal (8 atoms): 8 s on 16 vCPUs (Intel Xeon).", "melt, quench and vibrations of the glass with PET-MAD, 6 runs (108 atoms): 2,261 to 2,433 s each on 4 vCPUs (AMD EPYC).", "r²SCAN relaxation of the glass in the DFT code, 6 runs (108 atoms): 517 to 604 s each on 16 vCPUs (AMD EPYC).", "levels of the glass in the DFT code, once with HSE06 and twice with dielectric-dependent PBE0, 6 runs (108 atoms): 249 to 600 s each on 16 vCPUs (AMD EPYC, Intel Xeon).", "melt and quench of the insulator on the channel with PET-MAD, 10 runs (279 atoms): 724 to 1,791 s each on 16 vCPUs (AMD EPYC, Intel Xeon).", "r²SCAN relaxation of the stack in the DFT code, 10 runs (375 atoms): 254 to 774 s each on 16 vCPUs (AMD EPYC, Intel Xeon)."]}